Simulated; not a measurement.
{"title": "HF turning OH into H₂O, with a second HF as the proton's relay, on GaN(0001), with OH on three in four of the top Ga atoms and H₂O on the rest", "sort": "an anion's removal by an acid", "process": "chemical etching, by neutral molecules or atoms in a vacuum, with no ions, light or solvent", "equation": "*Ga + *OH + HF(g) + HF(g) → *Ga–F + HF(g) + H₂O(g)", "notation": "A star marks an atom that is bound to the rest of the solid, a dot a dangling bond, and (g) one molecule or atom in the gas.", "surface": "GaN(0001), with OH on three in four of the top Ga atoms and H₂O on the rest.", "molecules": ["HF, hydrogen fluoride"], "series": [{"series": "A molecule parts over two of the surface's atoms (the etchant: HF; the surface: GaN(0001), with OH on three in four of the top Ga atoms and H₂O on the rest; the atoms to which its halves are drawn: Ga and OH)", "what_changes": "the proton's relay", "here": "HF"}, {"series": "A molecule parts over two of the surface's atoms (the etchant: HF; the proton's relay: HF; the atoms to which its halves are drawn: a cation and OH)", "what_changes": "the surface and its site", "here": "GaN(0001), with OH on three in four of the top Ga atoms and H₂O on the rest; Ga and OH"}], "method": {"slab": "The slab was cut from the bulk crystal, with 4 bilayers, and H on three in four of the back's N atoms, which fills its bands. The lowest 2 bilayers and those H are held. The top's arrangement is the lowest in DFT of several that annealing with the learned potential PET-MAD-S proposed. For this record DFT relaxed all but the 57 held atoms of the slab's 132 (Ga₄₈N₄₈H₂₄O₁₂), in a periodic cell of 11.01 by 11.01 Å at 120° (1.05 nm²) that is 27.5 Å high.", "dft": "Plane-wave PAW DFT, with a cutoff of 570 eV (around which the plane waves fade out), a 2×2 mesh of k-points shifted from Γ by 0.5 and 0.5 of a step, Gaussian smearing of 0.01 eV and a dipole correction. Each gas is one molecule in a box, at the same cutoff. Structures were converged on r²SCAN+rVV10's own forces, to 0.03 eV/Å unless a doubt says otherwise, by our optimiser, in which a learned potential only chooses the next point. Each energy is then a single point with a search for lower electronic states, magnetic ones included. The values in HSE06-D3(BJ), rev-vdW-DF2, RPBE and ωB97M-V are such single points on r²SCAN+rVV10's structures, and not those methods' own minima or saddles. RPBE has no dispersion term, so can put a state that dispersion binds, as it does a large adsorbed molecule, far too high.", "search": "Paths were searched with the potential PET-MAD (PET-MAD-S 1.6, learned from r²SCAN without spin), with D3(BJ) added. From 6 choices of reacting atoms it relaxed 179 poses with the bonds half made, tried to climb from 31 of them to saddles, and drove the bonds from 16 other starts, and found 12 paths, repeats included. The choices were of these sorts: over two bonded atoms; over two atoms that aren't bonded. 6 of the lowest paths were then tried in DFT. The record gives one that runs downhill from the gas if there is one, and otherwise the lowest, preferring those without side reactions. Each saddle has a negative curvature in DFT, and was followed down on both sides. A lower path, or another reaction altogether, may exist. Any barrier between the gas and the path's start wasn't searched for in DFT. Beside those counts, a second search from 40 new starts, with another learned potential, offered DFT two further paths. The lowest product was also sought by a second search, from new starts. DFT also relaxed an adsorbed form that an earlier search had met on this surface, for this step or another. That gave the adsorbed complex.", "zero_point_terms": "They are harmonic, from the vibrations of 17 atoms at and around the reacting bonds, with all the others held.", "warnings": "The optimiser's points go through the program's interface for dynamics, which can warn of a trajectory's energy whenever the search jumps to an unrelated structure. A real change of electronic state at a given structure shows against its single point, and is then listed as a doubt."}, "known_errors": ["This sort of step hasn't been checked against measurements. Where 17 saddles from the same search were set against experiments, mostly for small molecules on silicon and metals, r²SCAN+rVV10's energy from the gas was off by 0.38 eV on average (70% of their mean size), and too low in 16.", "In a random 44 steps with a whole barrier, a harder search from another seed moved that by a mean 0.04 eV (3%), and lowered no highest saddle by over 0.05 eV, but in two it found only a barrier 0.3 or 0.5 eV (5 or 48%) higher. Of eight with a partial or stray path, it lowered one by 1.05 eV (75% of those barriers' mean). Of 11 with no barrier, it gave a saddle in one. ", "Energies are electronic ones, extrapolated to no smearing, with no zero-point, thermal or entropy terms and no spin–orbit coupling. They hold for this slab and coverage, and the slab's size wasn't varied for this case."], "doubts": ["The slab is undoped, so the field of the crystal's spontaneous polarisation isn't screened by carriers.", "Some of these results are doubtful; see the notes after them."], "reacting_bonds": {"mechanism_searched": "The molecule's F goes to Ga. Its H goes to OH, which leaves as H₂O. The proton goes by way of a second HF, which takes it and gives up one of its own.", "site_and_mechanism": "over two atoms that aren't bonded", "bonds_to_form": ["Ga85–F133", "F135–H134", "O131–H136"], "bonds_to_break": ["F133–H134", "F135–H136"], "bonds_free_to_break_or_stay": ["O131–Ga96"]}, "outcome": "Three saddles were found on the path. The step's largest rise is from intermediate 2 to the products apart. Once what leaves is taken away, F133 moves by 1.9 Å and bonds to Ga96. No path with both motions was calculated, and one may rise higher.", "values": [{"quantity": "barrier, for a later part of the step", "definition": "The energy of saddle 1 less that of the adsorbed complex. It's the path's largest rise from a minimum to a later saddle. The path itself starts 0.08 eV above the latter, and no barrier between those two was calculated. Each method takes its own largest such value, among the sound states that it calculated, so in HSE06-D3(BJ), rev-vdW-DF2 and RPBE it's from intermediate 2 to saddle 3.", "eV": {"HSE06-D3(BJ)": 0.49, "rev-vdW-DF2": 0.46, "RPBE": 0.71, "ωB97M-V": 0.38}, "zero_point_term_to_add_eV": {"r²SCAN+rVV10": -0.04}}, {"quantity": "saddle's energy from the gas, for a later part of the step", "definition": "The energy of saddle 1 less that of the reactants apart. It's negative where the saddle lies below the gas's level. Each method takes its own largest such value, among the sound states that it calculated, so in HSE06-D3(BJ), rev-vdW-DF2 and RPBE it's from the reactants apart to saddle 3.", "eV": {"HSE06-D3(BJ)": -1.0, "rev-vdW-DF2": -1.02, "RPBE": -0.12, "ωB97M-V": -0.93}, "zero_point_term_to_add_eV": {"r²SCAN+rVV10": 0.09}}, {"quantity": "reverse barrier, for a part of the step", "definition": "The energy of saddle 1 less that of intermediate 2. It's the largest such rise on the way back from the path's end.", "eV": {"HSE06-D3(BJ)": 0.45, "rev-vdW-DF2": 0.45, "RPBE": 0.35}, "zero_point_term_to_add_eV": {"r²SCAN+rVV10": -0.09}}, {"quantity": "largest rise", "definition": "Each method's own largest rise from one state to a later one, between the reactants and the products, among the states that it calculated. In r²SCAN+rVV10 it's from intermediate 2 to the products apart.", "eV": {"r²SCAN+rVV10": 1.32, "HSE06-D3(BJ)": 1.24, "rev-vdW-DF2": 1.22, "RPBE": 0.71, "ωB97M-V": 1.12}, "agreement": "The slab's 4 methods with dispersion span 0.20 eV, or 15% of r²SCAN+rVV10's value.", "zero_point_term_to_add_eV": {"r²SCAN+rVV10": -0.18}}, {"quantity": "adsorption energy", "definition": "The energy of the adsorbed complex less that of the reactants apart. It's negative where the gas binds, before it reacts. Only places near the reacting sites were searched.", "eV": {"HSE06-D3(BJ)": -1.44, "rev-vdW-DF2": -1.44, "RPBE": -0.67, "ωB97M-V": -1.3}, "zero_point_term_to_add_eV": {"r²SCAN+rVV10": 0.13}}, {"quantity": "reaction energy", "definition": "The energy of the products apart less that of the reactants apart. It's negative where the step releases energy. The surface after was relaxed from this path's end, and may not be in its lowest form.", "eV": {"r²SCAN+rVV10": -0.29, "HSE06-D3(BJ)": -0.25, "rev-vdW-DF2": -0.26, "RPBE": -0.4, "ωB97M-V": -0.24}, "agreement": "The slab's 4 methods with dispersion agree on the sign, and span 0.05 eV, or 17% of r²SCAN+rVV10's value. RPBE, without dispersion, has the same sign as r²SCAN+rVV10.", "zero_point_term_to_add_eV": {"r²SCAN+rVV10": 0.0}}, {"quantity": "reaction energy to the lowest product found", "definition": "The same equation's energy, to the lowest product of a separate search over sites and conformers, which a learned potential proposed and DFT relaxed. No path to that product was calculated. This case's series take this value. Its route or site: over two bonded atoms. In it Ga85 is bonded to F133, N84, N73 and N76; F133 is bonded to Ga85.", "eV": {"r²SCAN+rVV10": -0.35, "HSE06-D3(BJ)": -0.32, "rev-vdW-DF2": -0.33, "RPBE": -0.47, "ωB97M-V": -0.31}, "agreement": "The slab's 4 methods with dispersion agree on the sign, and span 0.04 eV, or 11% of r²SCAN+rVV10's value. RPBE, without dispersion, has the same sign as r²SCAN+rVV10."}, {"quantity": "reaction energy before anything leaves", "definition": "The energy of the path's end less that of the reactants apart.", "eV": {"r²SCAN+rVV10": -1.39, "HSE06-D3(BJ)": -1.08, "rev-vdW-DF2": -1.1, "RPBE": -0.13, "ωB97M-V": -1.15}, "agreement": "The slab's 4 methods with dispersion agree on the sign, and span 0.31 eV, or 22% of r²SCAN+rVV10's value. RPBE, without dispersion, has the same sign as r²SCAN+rVV10.", "zero_point_term_to_add_eV": {"r²SCAN+rVV10": 0.2}}, {"quantity": "desorption energy of what leaves", "definition": "The energy of the products apart less that of the path's end. It includes the surface's relaxation afterwards, and no barrier to it was searched for.", "eV": {"r²SCAN+rVV10": 1.09, "HSE06-D3(BJ)": 0.83, "rev-vdW-DF2": 0.84, "RPBE": -0.27, "ωB97M-V": 0.9}, "agreement": "The slab's 4 methods with dispersion agree on the sign, and span 0.26 eV, or 24% of r²SCAN+rVV10's value. RPBE, without dispersion, has the opposite sign to r²SCAN+rVV10.", "zero_point_term_to_add_eV": {"r²SCAN+rVV10": -0.2}}], "notes": ["So the search was repeated from another seed. That gave a path whose saddles and end reach -1.29 eV, and whose reaction energy, with any further reactions, is -0.35 eV. It was less sound or not clearly better, so this record gives the first. The first's reaction energy, with any further reactions, is -0.29 eV.", "No rate is given, since the barrier or the vibrations that were calculated don't support one."], "states": {"about": "All of these are r²SCAN+rVV10's, unless a key names another method. An atom's number is its place in the cell, and a bonded neighbour is any atom within about 1.3 times the sum of the covalent radii, which at a saddle can be a mere contact. Energies count from the surface before the step, with any arriving gas far away. An imaginary wavenumber is from DFT's curvature along a direction that the optimiser's model gave, so its size is a lower limit. Stiff vibrations are the harmonic ones above 1300 cm⁻¹, of the atoms around the reacting bonds alone. A slab's gap and edges are those of the whole thin slab at its k-points, surface states and underside included, so they aren't the material's own. Those points omit Γ, so they can overstate even the slab's gap, and serve only to compare states. Where a molecule has no bound empty level, its LUMO is a state of its box. The dipole is the whole cell's, and is positive where its positive end is on top.", "in_order": [{"state": "the surface before the step", "is": "a minimum", "lengths_Å": {"O131–Ga96": 1.84}, "stiff_vibrations_per_cm": [3314, 3707, 3812], "bonded_neighbours_Å": {"Ga85": "O106 1.84, N84 1.94, N73 1.95, N76 1.96", "Ga96": "O131 1.84, N84 1.94, N75 1.95, N80 1.95", "O131": "H132 0.97, Ga96 1.84"}, "bader_charges_e": {"Ga85": 1.74, "Ga96": 1.74, "O131": -1.27}, "gap_eV": {"r²SCAN+rVV10": 3.03, "HSE06-D3(BJ)": 3.76}, "band_edges_from_the_vacuum_eV": {"r²SCAN+rVV10": {"highest_filled": -6.6, "lowest_empty": -3.56}, "HSE06-D3(BJ)": {"highest_filled": -7.2, "lowest_empty": -3.44}}, "dipole_e_Å": -1.27}, {"state": "the first arriving gas", "is": "a molecule of HF", "lengths_Å": {"F133–H134": 0.92}, "stiff_vibrations_per_cm": [4095], "bonded_neighbours_Å": {"F133": "H134 0.92", "H134": "F133 0.92"}, "bader_charges_e": {"F133": -0.72, "H134": 0.72}, "homo_lumo_gap_eV": {"r²SCAN+rVV10": 9.73, "HSE06-D3(BJ)": 10.74}}, {"state": "the second arriving gas", "is": "a molecule of HF", "lengths_Å": {"F135–H136": 0.92}, "stiff_vibrations_per_cm": [4095], "bonded_neighbours_Å": {"F135": "H136 0.92", "H136": "F135 0.92"}, "bader_charges_e": {"F135": -0.72, "H136": 0.72}, "homo_lumo_gap_eV": {"r²SCAN+rVV10": 9.73, "HSE06-D3(BJ)": 10.74}}, {"state": "the adsorbed complex", "is": "a minimum off the path, the lowest that was found with the gas whole, which may lie at another site", "lengths_Å": {"F135–H134": 2.92, "F133–H134": 1.06, "F135–H136": 1.05, "H134–O106": 1.3, "H136–O127": 1.31}, "stiff_vibrations_per_cm": [1316, 1418, 1823, 1904, 2929, 3497, 3585], "bonded_neighbours_Å": {"O106": "H108 0.98, Ga85 1.87", "O127": "H128 0.97, Ga94 1.85", "F133": "H134 1.06", "H134": "F133 1.06", "F135": "H136 1.05", "H136": "F135 1.05"}, "bader_charges_e": {"O106": -1.29, "O127": -1.27, "F133": -0.78, "H134": 0.7, "F135": -0.78, "H136": 0.71, "sum over the atoms from the gas": -0.14}, "gap_eV": {"r²SCAN+rVV10": 3.03, "HSE06-D3(BJ)": 3.76}, "dipole_e_Å": -1.66}, {"state": "the path's start", "is": "a minimum", "energy_eV": -1.51, "lengths_Å": {"Ga85–F133": 4.18, "F135–H134": 1.45, "O131–H136": 1.05, "F133–H134": 0.97, "F135–H136": 1.37, "O131–Ga96": 1.9}}, {"state": "saddle 1", "is": "a saddle", "lengths_Å": {"Ga85–F133": 4.09, "F135–H134": 1.36, "O131–H136": 0.97, "F133–H134": 0.99, "F135–H136": 2.51, "O131–Ga96": 1.94}, "angles_deg": {"H134–F133–Ga85": 89, "F133–H134–F135": 169, "H136–F135–H134": 61, "F135–H136–O131": 160, "Ga96–O131–H136": 124}, "imaginary_wavenumber_per_cm": 82, "stiff_vibrations_per_cm": [1446, 1563, 2386, 2778, 3592, 3727], "bonded_neighbours_Å": {"Ga85": "O106 1.82, N73 1.95, N84 1.95, N76 1.96", "Ga96": "N75 1.91, N84 1.92, N80 1.92, O131 1.94", "O131": "H136 0.97, H132 1.04, Ga96 1.94", "F133": "H134 0.99", "H134": "F133 0.99", "F135": "H114 1.15", "H136": "O131 0.97"}, "bader_charges_e": {"Ga85": 1.75, "Ga96": 1.74, "O131": -1.26, "F133": -0.79, "H134": 0.75, "F135": -0.78, "H136": 0.65}, "gap_eV": {"r²SCAN+rVV10": 3.04, "HSE06-D3(BJ)": 3.77}, "dipole_e_Å": -1.7, "other_bonds_since_the_reactants": "H114–F135 formed"}, {"state": "intermediate 1", "is": "a minimum", "energy_eV": -1.46, "lengths_Å": {"Ga85–F133": 3.95, "F135–H134": 1.19, "O131–H136": 1.0, "F133–H134": 1.09, "F135–H136": 3.31, "O131–Ga96": 1.92}}, {"state": "saddle 2", "is": "a saddle", "energy_eV": -1.31, "lengths_Å": {"Ga85–F133": 3.75, "F135–H134": 1.0, "O131–H136": 1.04, "F133–H134": 1.33, "F135–H136": 3.58, "O131–Ga96": 1.91}, "angles_deg": {"H134–F133–Ga85": 101, "F133–H134–F135": 163, "H136–F135–H134": 21, "F135–H136–O131": 166, "Ga96–O131–H136": 123}, "imaginary_wavenumber_per_cm": 395, "stiff_vibrations_per_cm": [1666, 2350, 2720, 2788, 3540, 3642], "bonded_neighbours_Å": {"Ga85": "O106 1.82, N73 1.94, N84 1.95, N76 1.97", "Ga96": "O131 1.91, N84 1.93, N75 1.93, N80 1.93", "O131": "H132 1.02, H136 1.04, Ga96 1.91", "F133": "none", "H134": "F135 1.00", "F135": "H134 1.00", "H136": "O131 1.04"}, "bader_charges_e": {"Ga85": 1.74, "Ga96": 1.74, "O131": -1.29, "F133": -0.8, "H134": 0.74, "F135": -0.79, "H136": 0.69}, "gap_eV": {"r²SCAN+rVV10": 3.03, "HSE06-D3(BJ)": 3.76}, "dipole_e_Å": -1.71}, {"state": "intermediate 2", "is": "a minimum", "energy_eV": -1.61, "lengths_Å": {"Ga85–F133": 3.81, "F135–H134": 0.96, "O131–H136": 1.01, "F133–H134": 1.49, "F135–H136": 3.82, "O131–Ga96": 1.92}, "stiff_vibrations_per_cm": [1348, 1673, 2554, 2685, 2875, 3251, 3714], "bonded_neighbours_Å": {"Ga85": "O106 1.82, N73 1.94, N84 1.95, N76 1.96", "Ga96": "O131 1.92, N84 1.92, N75 1.92, N80 1.93", "O131": "H136 1.01, H132 1.03, Ga96 1.92", "F133": "none", "H134": "F135 0.96", "F135": "H134 0.96", "H136": "O131 1.01"}, "bader_charges_e": {"Ga85": 1.74, "Ga96": 1.74, "O131": -1.29, "F133": -0.79, "H134": 0.75, "F135": -0.78, "H136": 0.68}, "gap_eV": {"r²SCAN+rVV10": 3.03, "HSE06-D3(BJ)": 3.76}, "dipole_e_Å": -1.68}, {"state": "saddle 3", "is": "a saddle", "energy_eV": -1.24, "lengths_Å": {"Ga85–F133": 2.75, "F135–H134": 0.97, "O131–H136": 1.0, "F133–H134": 1.45, "F135–H136": 3.53, "O131–Ga96": 1.94}, "angles_deg": {"H134–F133–Ga85": 107, "F133–H134–F135": 174, "H136–F135–H134": 18, "F135–H136–O131": 165, "Ga96–O131–H136": 101}, "imaginary_wavenumber_per_cm": 95, "stiff_vibrations_per_cm": [1657, 2538, 3002, 3153, 3736, 3846], "bonded_neighbours_Å": {"Ga85": "O106 1.84, N84 1.96, N73 1.96, N76 1.97", "Ga96": "N84 1.92, N80 1.92, N75 1.93, O131 1.94", "O131": "H136 1.00, H132 1.03, Ga96 1.94", "F133": "none", "H134": "F135 0.97", "F135": "H134 0.97", "H136": "O131 1.00"}, "bader_charges_e": {"Ga85": 1.76, "Ga96": 1.73, "O131": -1.27, "F133": -0.82, "H134": 0.74, "F135": -0.78, "H136": 0.67}, "gap_eV": {"r²SCAN+rVV10": 3.04, "HSE06-D3(BJ)": 3.77}, "dipole_e_Å": -1.48}, {"state": "the path's end", "is": "a minimum", "energy_eV": -1.39, "lengths_Å": {"Ga85–F133": 2.38, "F135–H134": 0.95, "O131–H136": 0.98, "F133–H134": 1.56, "F135–H136": 3.18, "O131–Ga96": 1.96}, "stiff_vibrations_per_cm": [1335, 1644, 2064, 3255, 3398, 3582, 3821], "bonded_neighbours_Å": {"Ga85": "O106 1.86, N84 1.97, N76 1.97, N73 1.98, F133 2.38", "Ga96": "N84 1.92, N75 1.93, N80 1.93, O131 1.96", "O131": "H136 0.98, H132 1.06, Ga96 1.96", "F133": "Ga88 2.06, Ga85 2.38", "H134": "F135 0.95", "F135": "H134 0.95", "H136": "O131 0.98"}, "bader_charges_e": {"Ga85": 1.78, "Ga96": 1.74, "O131": -1.25, "F133": -0.82, "H134": 0.74, "F135": -0.78, "H136": 0.64}, "gap_eV": {"r²SCAN+rVV10": 3.05, "HSE06-D3(BJ)": 3.77}, "dipole_e_Å": -1.38, "other_bonds_since_the_reactants": "Ga88–F133 formed"}, {"state": "the surface after the step", "is": "a minimum", "lengths_Å": {"Ga85–F133": 3.45}, "stiff_vibrations_per_cm": [3562, 3782], "bonded_neighbours_Å": {"Ga85": "O106 1.83, N84 1.95, N73 1.95, N76 1.96", "Ga96": "F133 1.81, N84 1.92, N80 1.93, N75 1.94", "F133": "Ga96 1.81"}, "bader_charges_e": {"Ga85": 1.75, "Ga96": 1.78, "F133": -0.77}, "gap_eV": {"r²SCAN+rVV10": 3.03, "HSE06-D3(BJ)": 3.76}, "band_edges_from_the_vacuum_eV": {"r²SCAN+rVV10": {"highest_filled": -6.77, "lowest_empty": -3.73}, "HSE06-D3(BJ)": {"highest_filled": -7.38, "lowest_empty": -3.62}}, "dipole_e_Å": -1.37, "other_bonds_since_the_reactants": "Ga96–F133 formed"}, {"state": "the first leaving gas", "is": "a molecule of HF", "lengths_Å": {"F135–H134": 0.92}, "stiff_vibrations_per_cm": [4092], "bonded_neighbours_Å": {"H134": "F135 0.92", "F135": "H134 0.92"}, "bader_charges_e": {"H134": 0.72, "F135": -0.72}, "homo_lumo_gap_eV": {"r²SCAN+rVV10": 9.74, "HSE06-D3(BJ)": 10.74}}, {"state": "the second leaving gas", "is": "a molecule of H₂O", "lengths_Å": {"O131–H136": 0.96}, "stiff_vibrations_per_cm": [1641, 3811, 3912], "bonded_neighbours_Å": {"O131": "H132 0.96, H136 0.96", "H136": "O131 0.96"}, "bader_charges_e": {"O131": -1.14, "H136": 0.57}, "homo_lumo_gap_eV": {"r²SCAN+rVV10": 7.22, "HSE06-D3(BJ)": 7.97}}]}, "structures": {"about": "Positions in Å of the reacting groups and the atoms that hold them, with the vacuum along +z. The minima and saddles are r²SCAN+rVV10's. The slab is periodic in its plane, so two bonded atoms may be printed a cell apart.", "saddle 3": "N73 -1.85 6.39 14.70; N75 0.91 1.60 14.80; N76 0.91 4.74 14.83; N80 -1.84 0.01 14.68; N84 -1.83 3.21 14.74; Ga85 -0.95 4.81 15.45; Ga88 1.86 3.17 15.45; Ga96 -0.95 1.60 15.31; O106 -1.43 5.35 17.14; H114 1.90 2.62 17.83; O131 -1.33 1.55 17.21; H132 -2.26 1.97 17.34; F133 0.26 3.36 17.45; H134 0.63 4.30 18.49; F135 0.85 5.00 19.13; H136 -0.68 2.23 17.55", "the path's end": "N73 -1.85 6.37 14.72; N75 0.90 1.58 14.77; N76 0.93 4.75 14.77; N80 -1.84 0.01 14.68; N84 -1.82 3.22 14.75; Ga85 -0.91 4.80 15.47; Ga88 1.80 3.15 15.51; Ga96 -0.95 1.61 15.31; O106 -1.33 5.41 17.18; H114 2.02 1.68 17.52; O131 -1.38 1.53 17.22; H132 -2.32 2.01 17.32; F133 0.31 3.35 16.92; H134 0.83 3.96 18.25; F135 0.84 4.53 19.01; H136 -0.73 2.18 17.57"}, "notes_on_the_results": {"doubts": ["At the path's start F135–H136 parted already. No saddle was located for that, and one may lie higher.", "At saddle 1 none of the step's own bonds is clearly forming or breaking: each is either well beyond a bond's length or little changed by the unstable mode, in which F135 moves most. So it's either a very loose saddle or that of another motion on the way, such as a group's turning. Values that rest on it are this path's, and a better path may lie lower."]}, "run_times": ["search for the step's paths with the learned potential PET-MAD and D3(BJ), 2 runs (136 atoms): 6,624 to 7,617 s each on 16 vCPUs (AMD EPYC, Intel Xeon).", "starts for a second search with the learned potential PET-MAD and D3(BJ), 2 runs (136 atoms): 467 to 622 s each on 8 vCPUs (AMD EPYC).", "searches for saddles and their ends with a learned potential, and not DFT, 2 runs (136 atoms): 91 to 162 s each on one shared H100.", "single points on a second search's paths with the learned potential PET-MAD and D3(BJ), 2 runs (136 atoms): 211 to 263 s each on 4 vCPUs (AMD EPYC, Intel Xeon).", "r²SCAN+rVV10 relaxation, with the learned potential PET-MAD choosing the steps, 31 runs (131 to 136 atoms): 62 to 323 s each on 16 vCPUs (AMD EPYC, AMD EPYC 9755, Intel Xeon, Intel Xeon 6975P-C).", "r²SCAN+rVV10 single point, with a search for lower electronic states, 46 runs (131 to 136 atoms): 106 to 524 s each on 16 vCPUs (AMD EPYC, AMD EPYC 9755, Intel Xeon, Intel Xeon 6975P-C, Intel Xeon Platinum 8259CL, Intel Xeon Platinum 8488C).", "r²SCAN+rVV10 relaxation of a molecule in the DFT code, with the learned potential PET-MAD choosing the steps, 5 runs (2 to 3 atoms): 10 to 50 s each on 8 vCPUs (AMD EPYC, Intel Xeon).", "r²SCAN+rVV10 single point of a molecule in the DFT code, with a search for lower electronic states, 5 runs (2 to 3 atoms): 14 to 50 s each on 8 vCPUs (AMD EPYC, AMD EPYC 9755, Intel Xeon).", "r²SCAN+rVV10 search for saddles and their ends in the DFT code, with the learned potential PET-MAD choosing the steps, 2 runs (136 atoms): 2,437 to 3,052 s each on 16 vCPUs (AMD EPYC).", "search for the lowest product with the learned potential PET-MAD and D3(BJ), 2 runs (134 to 136 atoms): 357 to 423 s each on 16 vCPUs (AMD EPYC, Intel Xeon).", "first guesses at the step's saddles with the learned potential PET-MAD and D3(BJ) (134 atoms): 494 s on 16 vCPUs (AMD EPYC).", "relaxations with a learned potential, and not DFT (131 atoms): 32 s on one shared H100.", "checks of the proposed structures with the learned potential PET-MAD and D3(BJ) (134 atoms): 56 s on 8 vCPUs (Intel Xeon).", "relaxations with the learned potential PET-MAD and D3(BJ) (131 atoms): 47 s on 8 vCPUs (AMD EPYC).", "rev-vdW-DF2 single point, with a search for lower electronic states, 3 runs (131 to 132 atoms): 122 to 150 s each on 16 vCPUs (AMD EPYC, AMD EPYC 9755, Intel Xeon).", "RPBE single point, with a search for lower electronic states, 3 runs (131 to 132 atoms): 96 to 128 s each on 16 vCPUs (AMD EPYC, Intel Xeon 6975P-C).", "HSE06-D3(BJ) single point, with a search for lower electronic states (131 atoms): 2,126 s on 16 vCPUs (Intel Xeon).", "ωB97M-V single point, with a search for lower electronic states (131 atoms): 2,736 s on 16 vCPUs (Intel Xeon).", "rev-vdW-DF2 single point of a molecule in the DFT code, with a search for lower electronic states, 5 runs (2 to 3 atoms): 9 to 13 s each on 8 vCPUs (AMD EPYC).", "RPBE single point of a molecule in the DFT code, with a search for lower electronic states, 5 runs (2 to 3 atoms): 6 s each on 8 vCPUs (AMD EPYC).", "HSE06-D3(BJ) single point of a molecule in the DFT code, with a search for lower electronic states, 5 runs (2 to 3 atoms): 10 to 24 s each on 8 vCPUs (AMD EPYC, Intel Xeon).", "ωB97M-V single point of a molecule in the DFT code, with a search for lower electronic states, 5 runs (2 to 3 atoms): 30 to 82 s each on 8 vCPUs (AMD EPYC, Intel Xeon).", "HSE06-D3(BJ) single point, with a search for lower electronic states (132 atoms): 34 s on one H200.", "ωB97M-V single point, with a search for lower electronic states (132 atoms): 61 s on one H200.", "rev-vdW-DF2 single points on 7 structures in the DFT code, with a search for lower electronic states (136 atoms): 1,450 s on 16 vCPUs (AMD EPYC 9755).", "RPBE single points on 7 structures in the DFT code, with a search for lower electronic states (136 atoms): 1,235 s on 16 vCPUs (AMD EPYC 9755).", "HSE06-D3(BJ) single points on 7 structures in the DFT code, with a search for lower electronic states (136 atoms): 236 s on one H100.", "ωB97M-V single points on 7 structures in the DFT code, with a search for lower electronic states (136 atoms): 465 s on one H100.", "r²SCAN+rVV10 force constants by finite differences in the DFT code, 15 runs (131 to 136 atoms): 990 to 3,683 s each on 16 vCPUs (AMD EPYC 9755, Intel Xeon 6975P-C, Intel Xeon Platinum 8259CL, Intel Xeon Platinum 8488C).", "r²SCAN+rVV10 force constants by finite differences in the DFT code, 5 runs (2 to 3 atoms): 25 to 89 s each on 8 vCPUs (AMD EPYC, Intel Xeon, Intel Xeon 6975P-C).", "HSE06-D3(BJ) single point, with a search for lower electronic states (132 atoms): 30 s on one H100.", "ωB97M-V single point, with a search for lower electronic states (132 atoms): 66 s on one H100.", "rev-vdW-DF2 single points on 6 structures in the DFT code, with a search for lower electronic states (136 atoms): 827 s on 16 vCPUs (Intel Xeon 6975P-C).", "RPBE single points on 6 structures in the DFT code, with a search for lower electronic states (136 atoms): 929 s on 16 vCPUs (AMD EPYC 9755).", "HSE06-D3(BJ) single points on 6 structures in the DFT code, with a search for lower electronic states (136 atoms): 147 s on one H100.", "ωB97M-V single points on 6 structures in the DFT code, with a search for lower electronic states (136 atoms): 331 s on one H100."]}